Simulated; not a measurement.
{"material": "Fe(110) on V₂C(111) (ζ-Fe₂N structure)", "family": "metal films on conducting carbides and nitrides", "design": {"metal": "Fe(110)", "substrate": "V2C(111)"}, "interface": "Fe(110) on V₂C(111) (ζ-Fe₂N structure)", "metal_structure": "bcc", "model": "A clean film on a clean face, at 0 K. It is strained to a common cell with at least six of its atoms to a layer, and never to a smaller one or a multiple of that, even where the two lattices match, so it usually meets the face at many different sites. The work of adhesion is the work to part them, or twice the metal's surface energy if that is less. The contact angle follows from it by the Young–Dupré equation.", "method": "r²SCAN+rVV10 with PAW at 450 eV, in the DFT code. The learned potential PET-MAD searched for the face's reconstruction and the film's placing, and DFT relaxed the lowest that it found, with the ceramic's lower half held and the film's outer layers rigid. There is no dipole correction. Each material's crystal and surface energy, and an insulator's band edges, were calculated once beforehand, and aren't among this design's timed runs.", "check_against_measurements": {"summary": "The work of adhesion was compared with published wetting, mostly read at second hand (Samsonov 1980, Xiao 1996, Nicholas 1998, Frage 2002, and others). Nearly all is of liquid drops, whose works were divided by 0.78, the median ratio of the liquids' measured tensions to the calculated surface energies. Only six pairs on these crystals were scored, too few for a verdict. Changes between Ag, Cu, Co and Ni on TiN were 0.89 J/m² off, against 1.68 for predicting none. The one change of substrate was 2.7 J/m² off, against a single doubtful angle for Co on ZrN, so the least change is supported only for a change of metal. On TiN and TiC, Ag, Cu, Co and Sn came out 0.5 to 1.2 J/m² too high. Pairs that reacted in the laboratory or were disputed were left out, though some are allowed here, such as Co on TiC. The angle was not scored, and the height is unchecked. Those six are all on the rock salt structure. Two that were found later, Cu on Mo₂C and Ag on Ti₂SnC, were missed by 0.1 and 0.2 J/m². The second was calculated to wet fully, so its value is just twice silver's surface energy. The other structures are unchecked, as are films of Sb, Bi and compounds.", "properties": {"work of adhesion": {"bar": "missed, with an error in a change of 1.30 J/m² where at most 0.45 was allowed, on 4 independent changes where 8 were needed", "least_change_taken_as_resolved": "1.5 J/m²"}}}, "warnings": ["PET-MAD has no spin and distorts iron films, so this placing is little better than random. A defect left in the film can lower the work by about 0.25 J/m².", "The pair was screened for reactions by a potential with no spin, which can miss this metal's."], "caution": "Some of these results are doubtful; see the notes after them.", "work_of_adhesion_J_per_m2": 4.02, "work_to_part_J_per_m2": 4.02, "work_to_part_before_sides_relax_J_per_m2": 5.11, "work_to_part_by_PET_MAD_J_per_m2": 5.2, "given_back_as_sides_relax_J_per_m2": {"film": 0.86, "ceramic": 0.23}, "contact_angle_degrees": 65, "metal_surface_energy_J_per_m2": 2.84, "ceramic_surface_energy_mean_of_both_faces_J_per_m2": 3.33, "first_layer_above_highest_ceramic_atom_angstrom": 0.95, "first_layer_to_nearest_ceramic_atom": {"Fe–V": {"least_angstrom": 2.2, "mean_angstrom": 2.49, "film_atoms": 15, "film_atoms_near_the_least": 11, "near_means_within_angstrom": 0.35}, "Fe–C": {"least_angstrom": 1.86, "mean_angstrom": 2.68, "film_atoms": 15, "film_atoms_near_the_least": 6, "near_means_within_angstrom": 0.35}}, "in_the_top_angstrom_of_a_cell_of_the_bare_face": "3 V and 2 C", "area_angstrom2": 89.2, "film_principal_strains": [0.0278, 0.004], "angle_as_laid_between_film_shortest_in_plane_bond_and_face_shortest_repeat_degrees": 10.3, "k_mesh": [4, 2, 1], "crystals": ["V₂C is indexed in Pbcn, with a = 4.503 Å, b = 5.727 Å, c = 4.994 Å, as DFT relaxed it. It started from the Crystallography Open Database's entry 1533881, which PET-MAD relaxed first."], "structure_relaxed_by_PET_MAD": {"cell_angstrom": [[3.709, 6.632, 0.0], [-9.74, 6.632, 0.0], [0.0, 0.0, 25.787]], "elements": ["V", "V", "V", "V", "V", "V", "C", "C", "C", "C", "V", "V", "V", "V", "C", "C", "C", "C", "V", "V", "V", "V", "V", "V", "V", "V", "V", "V", "V", "V", "C", "C", "C", "C", "V", "V", "V", "V", "C", "C", "C", "C", "V", "V", "V", "V", "V", "V", "V", "V", "V", "V", "V", "V", "C", "C", "C", "C", "V", "V", "V", "V", "C", "C", "C", "C", "V", "V", "V", "V", "V", "V", "Fe", "Fe", "Fe", "Fe", "Fe", "Fe", "Fe", "Fe", "Fe", "Fe", "Fe", "Fe", "Fe", "Fe", "Fe", "Fe", "Fe", "Fe", "Fe", "Fe", "Fe", "Fe", "Fe", "Fe", "Fe", "Fe", "Fe", "Fe", "Fe", "Fe", "Fe", "Fe", "Fe", "Fe", "Fe", "Fe", "Fe", "Fe", "Fe", "Fe", "Fe", "Fe", "Fe", "Fe", "Fe", "Fe", "Fe", "Fe", "Fe", "Fe", "Fe", "Fe", "Fe", "Fe", "Fe", "Fe", "Fe", "Fe", "Fe", "Fe"], "positions_angstrom": [[-7.192, 7.407, 5.5], [-0.468, 7.407, 5.5], [-4.472, 7.047, 6.039], [2.252, 7.047, 6.039], [-2.371, 5.203, 6.28], [-5.387, 11.836, 6.28], [2.402, 5.074, 6.149], [-4.323, 5.074, 6.149], [-5.81, 8.563, 6.113], [-2.794, 1.931, 6.113], [0.477, 4.966, 6.545], [-6.247, 4.966, 6.545], [-7.229, 9.832, 6.836], [-4.214, 3.2, 6.836], [0.526, 3.021, 6.844], [-2.49, 9.653, 6.844], [-0.94, 6.359, 6.992], [-7.665, 6.359, 6.992], [-4.44, 9.604, 7.198], [-1.425, 2.971, 7.198], [-9.109, 7.741, 7.429], [-2.384, 7.741, 7.429], [-6.271, 7.47, 7.928], [0.453, 7.47, 7.928], [2.506, 5.711, 8.219], [-4.218, 5.711, 8.219], [-1.366, 5.434, 8.692], [-4.381, 12.066, 8.692], [0.711, 3.531, 8.929], [-2.304, 10.163, 8.929], [-1.274, 3.458, 9.151], [-4.289, 10.09, 9.151], [-9.506, 6.774, 9.151], [-2.782, 6.774, 9.151], [-6.274, 9.933, 9.323], [-3.259, 3.301, 9.323], [-4.185, 8.155, 9.689], [-1.149, 1.537, 9.689], [2.109, 4.682, 9.882], [-4.634, 4.688, 9.888], [-6.176, 7.99, 9.873], [0.588, 8.011, 9.863], [-8.15, 7.925, 10.17], [-1.389, 7.941, 10.071], [0.67, 6.028, 10.269], [-6.087, 6.006, 10.33], [-6.228, 12.419, 10.865], [-3.217, 5.786, 10.852], [-1.19, 4.016, 11.09], [-4.219, 10.6, 11.138], [1.642, 3.726, 11.561], [-5.071, 3.775, 11.598], [-6.005, 8.465, 11.823], [0.781, 8.468, 11.839], [0.209, 5.095, 11.931], [-6.554, 5.016, 12.054], [-7.96, 8.433, 12.177], [-1.262, 8.435, 11.968], [-0.162, 1.654, 12.577], [-3.24, 8.277, 12.214], [-1.14, 6.506, 12.516], [-7.851, 6.45, 12.528], [-4.676, 9.565, 12.804], [-1.613, 3.057, 12.734], [-6.128, 12.961, 12.986], [-3.101, 6.448, 12.978], [1.605, 6.198, 12.812], [-5.136, 6.203, 12.825], [-6.128, 10.943, 13.156], [-3.024, 4.418, 13.168], [-0.276, 4.283, 13.668], [-3.428, 10.72, 13.879], [0.268, 7.039, 14.516], [1.568, 9.056, 14.447], [-0.754, 8.949, 13.701], [-1.341, 10.758, 14.625], [2.02, 12.169, 14.847], [-0.258, 12.721, 14.777], [-2.732, 13.134, 14.781], [-4.994, 12.529, 14.634], [-7.022, 13.653, 14.794], [1.304, 14.405, 14.58], [-1.12, 15.023, 14.325], [-3.742, 15.276, 14.086], [-5.773, 15.795, 14.988], [-6.064, 10.346, 15.328], [-4.409, 18.119, 14.956], [1.167, 6.49, 16.525], [2.454, 8.594, 16.563], [0.128, 8.779, 16.333], [-2.273, 9.534, 16.382], [3.47, 11.026, 16.406], [0.891, 11.009, 16.423], [-1.359, 11.908, 16.579], [-3.755, 11.905, 16.494], [-6.319, 12.346, 16.605], [2.414, 13.585, 16.536], [-0.008, 14.065, 16.497], [-2.41, 14.662, 16.376], [-4.766, 14.213, 16.375], [-0.759, 16.258, 16.48], [-4.205, 16.496, 16.536], [0.067, 7.424, 18.269], [1.304, 9.635, 18.269], [-1.139, 10.077, 18.269], [-3.581, 10.52, 18.269], [2.54, 11.846, 18.269], [0.098, 12.288, 18.269], [-2.345, 12.73, 18.269], [-4.788, 13.172, 18.269], [-7.23, 13.615, 18.269], [1.334, 14.499, 18.269], [-1.109, 14.941, 18.269], [-3.551, 15.383, 18.269], [-5.994, 15.825, 18.269], [-6.024, 10.962, 18.269], [-4.757, 18.036, 18.269], [0.67, 6.098, 20.287], [1.907, 8.309, 20.287], [-0.536, 8.751, 20.287], [-2.978, 9.193, 20.287], [3.143, 10.52, 20.287], [0.701, 10.962, 20.287], [-1.742, 11.404, 20.287], [-4.184, 11.846, 20.287], [-6.627, 12.288, 20.287], [1.937, 13.172, 20.287], [-0.506, 13.615, 20.287], [-2.948, 14.057, 20.287], [-5.391, 14.499, 20.287], [-1.712, 16.267, 20.287], [-4.154, 16.71, 20.287]]}, "structure_relaxed_by_DFT": {"cell_angstrom": [[3.709, 6.632, 0.0], [-9.74, 6.632, 0.0], [0.0, 0.0, 25.787]], "elements": ["V", "V", "V", "V", "V", "V", "C", "C", "C", "C", "V", "V", "V", "V", "C", "C", "C", "C", "V", "V", "V", "V", "V", "V", "V", "V", "V", "V", "V", "V", "C", "C", "C", "C", "V", "V", "V", "V", "C", "C", "C", "C", "V", "V", "V", "V", "V", "V", "V", "V", "V", "V", "V", "V", "C", "C", "C", "C", "V", "V", "V", "V", "C", "C", "C", "C", "V", "V", "V", "V", "V", "V", "Fe", "Fe", "Fe", "Fe", "Fe", "Fe", "Fe", "Fe", "Fe", "Fe", "Fe", "Fe", "Fe", "Fe", "Fe", "Fe", "Fe", "Fe", "Fe", "Fe", "Fe", "Fe", "Fe", "Fe", "Fe", "Fe", "Fe", "Fe", "Fe", "Fe", "Fe", "Fe", "Fe", "Fe", "Fe", "Fe", "Fe", "Fe", "Fe", "Fe", "Fe", "Fe", "Fe", "Fe", "Fe", "Fe", "Fe", "Fe", "Fe", "Fe", "Fe", "Fe", "Fe", "Fe", "Fe", "Fe", "Fe", "Fe", "Fe", "Fe"], "positions_angstrom": [[-7.192, 7.407, 5.5], [-0.468, 7.407, 5.5], [-4.472, 7.047, 6.039], [2.252, 7.047, 6.039], [-2.371, 5.203, 6.28], [-5.387, 11.836, 6.28], [2.402, 5.074, 6.149], [-4.323, 5.074, 6.149], [-5.81, 8.563, 6.113], [-2.794, 1.931, 6.113], [0.477, 4.966, 6.545], [-6.247, 4.966, 6.545], [-7.229, 9.832, 6.836], [-4.214, 3.2, 6.836], [0.526, 3.021, 6.844], [-2.49, 9.653, 6.844], [-0.94, 6.359, 6.992], [-7.665, 6.359, 6.992], [-4.44, 9.604, 7.198], [-1.425, 2.971, 7.198], [-9.109, 7.741, 7.429], [-2.384, 7.741, 7.429], [-6.271, 7.47, 7.928], [0.453, 7.47, 7.928], [2.506, 5.711, 8.219], [-4.218, 5.711, 8.219], [-1.366, 5.434, 8.692], [-4.381, 12.066, 8.692], [0.711, 3.531, 8.929], [-2.304, 10.163, 8.929], [-1.274, 3.458, 9.151], [-4.289, 10.09, 9.151], [-9.506, 6.774, 9.151], [-2.782, 6.774, 9.151], [-6.274, 9.933, 9.323], [-3.259, 3.301, 9.323], [-4.174, 8.167, 9.689], [-1.139, 1.54, 9.688], [2.107, 4.696, 9.878], [-4.638, 4.692, 9.875], [-6.165, 8.003, 9.873], [0.584, 8.009, 9.83], [-8.153, 7.951, 10.138], [-1.398, 7.948, 10.036], [0.664, 6.029, 10.257], [-6.078, 6.023, 10.326], [-6.213, 12.417, 10.846], [-3.22, 5.76, 10.815], [-1.193, 4.04, 11.06], [-4.199, 10.608, 11.142], [1.666, 3.765, 11.578], [-5.087, 3.752, 11.565], [-5.97, 8.482, 11.816], [0.786, 8.462, 11.757], [0.198, 5.148, 11.941], [-6.528, 5.031, 12.073], [-7.93, 8.472, 12.17], [-1.274, 8.386, 11.936], [-0.153, 1.632, 12.433], [-3.233, 8.272, 12.27], [-1.193, 6.488, 12.609], [-7.835, 6.493, 12.501], [-4.679, 9.59, 12.881], [-1.631, 2.985, 12.731], [-6.122, 13.033, 13.002], [-3.146, 6.4, 12.876], [1.589, 6.287, 12.848], [-5.11, 6.216, 12.832], [-6.091, 11.055, 13.116], [-2.998, 4.4, 13.119], [-0.187, 4.085, 13.523], [-3.305, 10.74, 13.864], [0.16, 7.156, 14.861], [1.547, 9.174, 14.628], [-0.749, 8.979, 13.621], [-1.172, 10.625, 15.036], [2.444, 11.906, 15.134], [0.106, 12.678, 14.917], [-2.372, 13.013, 14.945], [-4.774, 13.15, 14.819], [-7.073, 13.511, 14.934], [1.348, 14.677, 14.964], [-1.162, 15.227, 14.65], [-3.673, 15.402, 14.167], [-5.8, 15.701, 15.168], [-5.817, 10.857, 15.291], [-4.531, 17.971, 15.034], [0.706, 6.08, 16.954], [1.936, 8.295, 16.923], [-0.484, 8.811, 16.763], [-2.907, 9.418, 16.843], [3.184, 10.521, 16.963], [0.728, 11.01, 16.833], [-1.654, 11.644, 17.01], [-4.084, 11.895, 16.875], [-6.581, 12.299, 16.998], [1.945, 13.283, 16.969], [-0.479, 13.841, 16.889], [-2.949, 14.185, 16.873], [-5.356, 14.443, 17.004], [-1.62, 16.249, 17.06], [-4.073, 16.67, 16.939], [0.118, 7.485, 18.94], [1.354, 9.695, 18.94], [-1.088, 10.138, 18.94], [-3.531, 10.58, 18.94], [2.591, 11.906, 18.94], [0.148, 12.348, 18.94], [-2.294, 12.79, 18.94], [-4.737, 13.232, 18.94], [-7.179, 13.675, 18.94], [1.384, 14.559, 18.94], [-1.058, 15.001, 18.94], [-3.501, 15.443, 18.94], [-5.943, 15.885, 18.94], [-5.973, 11.022, 18.94], [-4.707, 18.096, 18.94], [0.721, 6.158, 20.958], [1.957, 8.369, 20.958], [-0.485, 8.811, 20.958], [-2.928, 9.253, 20.958], [3.194, 10.58, 20.958], [0.751, 11.022, 20.958], [-1.691, 11.464, 20.958], [-4.134, 11.906, 20.958], [-6.576, 12.348, 20.958], [1.988, 13.232, 20.958], [-0.455, 13.675, 20.958], [-2.898, 14.117, 20.958], [-5.34, 14.559, 20.958], [-1.661, 16.328, 20.958], [-4.104, 16.77, 20.958]]}, "notes_on_the_results": {"warnings": ["The first layer's atoms have moved sideways against one another by 0.7 Å in rms, so that layer has turned or rearranged under the rest of the film, and the results are for that structure. In PET-MAD this placing takes 5.20 J/m² to part, against a median of 4.98 for all 16.", "Some of the ceramic's atoms have moments in the joined cell, so its bare slab was relaxed with spin too, from those moments. That lowered it by 0.11 J/m², with moments that ended at up to 1.23 μB. The work to part allows for this, though only roughly, since the two cells' moments needn't be arranged alike. The ceramic's surface energy doesn't.", "The ceramic's top, from which the height is taken, is at its highest V, and 0.28 Å above the bare face's. Of the atoms in its outer 1 Å, 4 of 7 V have risen by 0.12 to 0.28 Å, 1 of 4 C has risen by 0.13 Å and 1 of 4 C has sunk by 0.17 Å. The rest have kept their heights within 0.1 Å.", "Relaxed from where they part, the two sides would give 4.30 J/m². The work to part is less, since a side lies lower when it's relaxed as it was first made."]}, "run_times": ["search of a film's placings with PET-MAD (132 atoms): 207 s on 16 vCPUs (Intel Xeon).", "r²SCAN+rVV10 relaxation of a slab (132 atoms): 3,749 s on 60 vCPUs (AMD EPYC).", "r²SCAN+rVV10 relaxation of a slab, 6 runs (60 to 72 atoms): 146 to 1,655 s each on 16 vCPUs (AMD EPYC, Intel Xeon)."]}